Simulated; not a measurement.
{"series": "Permittivity and gap: anatase TiO₂ with 2 M for Ti and 1 O vacancy in 24 formula units, in the lowest arrangement found, stress-free", "what_changes": "M", "about": "These values are gathered from the members' own records, and the series may have further members that aren't given here. A pair of members is compared in the methods that have both. The methods disagree on it if two put it in opposite orders, each by more than any stated margin, and it's otherwise too close to tell if one is within that margin. Signs are counted likewise. A percentage is null where the mean size is within the margin. Agreement between methods doesn't show that they're right.", "quantities": [{"quantity": "1000 over the mean static permittivity", "methods_and_checks": ["DFT in VASP at 0 K, in small ordered cells, from structures that the learned potential PET-MAD proposed. Each functional has its own relaxations. A ferroelectric cell's permittivity is that of one frozen domain. So a dopant or strain that makes it more polar can lower it here, and yet raise it at room temperature, by bringing the Curie point nearer. No such permittivity has a check against measurements. Of the checks against measurements that bear on such cells, r²SCAN+rVV10 passed 1 and missed 3, as the members' records say. It missed the check of changes with doping and alloying. A doped cell is one arrangement in one shape of cell, either of which can decide the sign of a change."], "agreement": {"margin": 0.4, "all methods": {"on_each_pair's_order": {"agree": 11, "disagree": 2, "too_close_to_tell": 2}}, "PBEsol against r²SCAN+rVV10": {"on_each_pair's_order": {"agree": 12, "disagree": 0, "too_close_to_tell": 3}, "mean_difference": -1.97, "mean_absolute_difference_as_percent_of_the_mean_size": 8.5}, "LDA against r²SCAN+rVV10": {"on_each_pair's_order": {"agree": 12, "disagree": 1, "too_close_to_tell": 2}, "mean_difference": -0.183, "mean_absolute_difference_as_percent_of_the_mean_size": 16.4}}}, {"quantity": "the permittivity between fields of ±1 MV/cm along the most polarisable axis", "methods_and_checks": ["DFT in VASP at 0 K, in small ordered cells, from structures that the learned potential PET-MAD proposed. Each functional has its own relaxations. Of the checks against measurements that bear on such cells, r²SCAN+rVV10 passed none and missed 1, as the members' records say. A doped cell is one arrangement in one shape of cell, either of which can decide the sign of a change."], "agreement": {"margin": 2.3, "all methods": {"on_each_pair's_order": {"agree": 12, "disagree": 0, "too_close_to_tell": 3}}, "PBEsol against r²SCAN+rVV10": {"on_each_pair's_order": {"agree": 12, "disagree": 0, "too_close_to_tell": 3}, "mean_difference": 5.52, "mean_absolute_difference_as_percent_of_the_mean_size": 8.9}, "LDA against r²SCAN+rVV10": {"on_each_pair's_order": {"agree": 13, "disagree": 0, "too_close_to_tell": 2}, "mean_difference": -7.62, "mean_absolute_difference_as_percent_of_the_mean_size": 12.3}}}, {"quantity": "the gap, in eV", "methods_and_checks": ["DFT in VASP at 0 K, in small ordered cells, from structures that the learned potential PET-MAD proposed. Each functional has its own relaxations, but for the hybrids and any G₀W₀, which are on the r²SCAN+rVV10 structures. Of the checks against measurements that bear on such cells, HSE06 passed 1 and missed none, as the members' records say. A doped cell is one arrangement in one shape of cell, either of which can decide the sign of a change."], "agreement": {"margin": 0.02, "all methods": {"on_each_pair's_order": {"agree": 12, "disagree": 0, "too_close_to_tell": 3}}, "PBEsol against r²SCAN+rVV10": {"on_each_pair's_order": {"agree": 13, "disagree": 0, "too_close_to_tell": 2}, "mean_difference": -0.398, "mean_absolute_difference_as_percent_of_the_mean_size": 15.4}, "LDA against r²SCAN+rVV10": {"on_each_pair's_order": {"agree": 13, "disagree": 0, "too_close_to_tell": 2}, "mean_difference": -0.435, "mean_absolute_difference_as_percent_of_the_mean_size": 16.9}, "HSE06 against r²SCAN+rVV10": {"on_each_pair's_order": {"agree": 14, "disagree": 0, "too_close_to_tell": 1}, "mean_difference": 1.14, "mean_absolute_difference_as_percent_of_the_mean_size": 44.0}, "dielectric-dependent hybrid against r²SCAN+rVV10": {"on_each_pair's_order": {"agree": 13, "disagree": 0, "too_close_to_tell": 2}, "mean_difference": 1.05, "mean_absolute_difference_as_percent_of_the_mean_size": 40.6}}}]}